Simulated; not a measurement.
{"formula": "La4As3S", "space_group": "Cmmm", "property": "electric field gradients and quadrupole couplings", "method": {"name": "r²SCAN+rVV10", "program": "dft", "known_error": "In our tests on 74 crystals, 83 quadrupole couplings of various elements lay typically 10% from the measured ones, and within 25% four times in five, though small ones can be far off."}, "notes": ["The gradients are for atoms at rest. Vzz is the tensor's principal value of largest size. A coupling is the size of eQVzz/h, for the isotope's tabulated quadrupole moment Q (Stone, IAEA, INDC(NDS)-0833, 2021). A site's number counts its element's sites in the structure's order."], "caution": "Some of these results are doubtful; see the notes after them.", "structure": {"cell": {"a": 8.624, "b": 12.204, "c": 4.316}, "sites": [["La", "4g", 0.2504, 0, 0], ["La", "4j", 0, 0.2498, 0.5], ["As", "2c", 0.5, 0, 0.5], ["As", "4e", 0.25, 0.25, 0], ["S", "2d", 0, 0, 0.5]], "relaxed_in": "r²SCAN+rVV10", "starting_structure": "a calculated one from the Alexandria database"}, "values": {"sites": {"La1": {"Vzz_1e21_V_per_m2": -4.83, "asymmetry": 0.14, "isotope": "139La", "quadrupole_coupling_size_MHz": 24.0, "highest_NQR_line_MHz": 5.14}, "La2": {"Vzz_1e21_V_per_m2": 4.76, "asymmetry": 0.01, "isotope": "139La", "quadrupole_coupling_size_MHz": 23.7, "highest_NQR_line_MHz": 5.08}, "As1": {"Vzz_1e21_V_per_m2": 0.85, "asymmetry": 0.16, "Vzz_axis": "along a", "isotope": "75As", "quadrupole_coupling_size_MHz": 6.37, "highest_NQR_line_MHz": 3.2}, "As2": {"Vzz_1e21_V_per_m2": 1.14, "asymmetry": 0.51, "Vzz_axis": "at 34° to its shortest bond (to La)", "isotope": "75As", "quadrupole_coupling_size_MHz": 8.58, "highest_NQR_line_MHz": 4.47}, "S": {"Vzz_1e21_V_per_m2": 0.59, "asymmetry": 0.4, "isotope": "33S", "quadrupole_coupling_size_MHz": 0.997, "highest_NQR_line_MHz": 0.512}}}, "ground_state": {"method": "r²SCAN+rVV10", "program": "dft", "energy_above_hull_meV_per_atom": 3, "magnetic_order": "none"}, "notes_on_the_results": {"notes": ["At As1, a coarser mesh of k-points changes the gradient by 5%.", "At As2, a coarser mesh of k-points changes the gradient by 5%.", "By Löwdin's projections, As1's p orbital along the axis of Vzz holds 1.32 electrons, and the two across it 1.32 each on average; As2's p orbital along the axis of Vzz holds 1.32 electrons, and the two across it 1.32 each on average. These counts move charge from anions to cations, so they compare only between sites with like neighbours, and to about 0.03 electron. In our tests an imbalance of under 0.2 electron followed the gradient poorly.", "At La1, La2 and S, a coarser mesh of k-points may change the gradient by up to a quarter, or by 0.04 × 10²¹ V/m² where it is small."]}, "run_times": {"this_property": ["r²SCAN+rVV10 single point with electric field gradients, 2 runs (8 atoms): 14 s (864 k-points) and 22 s (1,920 k-points) on 16 vCPUs (AMD EPYC).", "r²SCAN+rVV10 single point (8 atoms, 384 k-points): 34 s on 4 vCPUs (AMD EPYC).", "Together these used 12 vCPU-minutes."]}}